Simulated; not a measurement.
{"material": "amorphous Sb₃₀Se₄₁S₂₉", "nominal_atomic_percent": {"S": 29.0, "Sb": 30.0, "Se": 41.0}, "how_its_cells_were_made": "A learned potential (a NEP) cooled 6 melts of about 100 atoms (starting temperature 1200 K) at 0.7 K/ps, under 0.3 GPa, and another, PET-MAD, annealed them. VASP, in r²SCAN+rVV10 without spin, then relaxed each glass's atoms and volume at 0 K. The melts were cooled under a load, which was chosen to bring six trial glasses near their measured densities. So fast a quench leaves more disorder than a real glass has, and the composition may really crystallise or unmix.", "cell": "Number 1 of 6. One cell's values scatter about the glass's.", "atoms_in_the_cell": {"S": 29, "Sb": 30, "Se": 41}, "structure": {"method": "A learned potential's quench, last relaxed in r²SCAN+rVV10 by our DFT code.", "cubic_cell_side_angstrom": 14.24, "positions_angstrom": {"S": [[3.6, 11.48, 13.49], [5.3, 0.76, 7.14], [13.39, 12.59, 8.66], [2.85, 0.22, 11.54], [8.06, 2.81, 13.73], [12.69, 13.68, 1.18], [11.87, 1.37, 3.82], [10.67, 3.97, 11.83], [0.01, 1.07, 6.29], [2.68, 13.03, 8.25], [1.38, 11.21, 2.62], [6.1, 5.85, 9.28], [4.03, 3.83, 6.47], [4.95, 5.27, 12.52], [8.51, 11.42, 4.95], [3.85, 4.93, 2.38], [7.24, 8.4, 6.99], [13.93, 1.26, 12.9], [12.01, 7.25, 13.17], [8.82, 1.04, 6.16], [3.59, 7.31, 7.11], [2.64, 2.93, 13.75], [8.43, 7.82, 5.44], [7.01, 7.08, 2.58], [9.75, 11.9, 14.12], [14.23, 2.62, 11.44], [7.11, 2.41, 10.76], [0.71, 8.55, 5.41], [0.78, 7.32, 2.05]], "Sb": [[5.82, 6.3, 6.78], [9.82, 8.29, 12.71], [7.72, 9.38, 3.48], [5.26, 1.79, 4.79], [2.49, 6.17, 0.68], [2.2, 8.83, 3.38], [12.72, 8.49, 4.38], [10.88, 11.6, 2.15], [3.79, 12.24, 11.13], [4.83, 2.78, 12.46], [8.55, 4.85, 10.96], [2.61, 9.28, 13.05], [8.36, 0.27, 13.64], [2.36, 5.51, 5.89], [11.14, 3.61, 4.64], [12.0, 13.8, 7.06], [12.04, 5.86, 11.09], [0.25, 0.22, 4.01], [9.28, 1.59, 8.65], [3.7, 5.76, 10.46], [2.52, 0.95, 7.05], [4.91, 12.09, 2.62], [6.06, 3.29, 8.75], [8.0, 3.06, 1.93], [0.86, 11.77, 7.15], [6.7, 12.87, 6.5], [11.61, 1.6, 1.34], [9.99, 10.45, 6.69], [11.77, 12.6, 12.89], [2.04, 0.59, 13.84]], "Se": [[11.45, 7.32, 6.46], [9.11, 0.63, 1.98], [6.52, 13.73, 4.0], [6.88, 10.94, 1.47], [10.53, 0.54, 12.19], [7.19, 10.88, 10.46], [0.46, 11.0, 0.66], [9.75, 7.29, 10.27], [3.64, 3.06, 10.07], [4.6, 11.2, 6.43], [4.08, 6.44, 3.95], [1.11, 6.18, 11.56], [1.47, 2.27, 2.97], [14.1, 3.79, 2.15], [5.18, 14.16, 0.61], [2.9, 14.15, 4.65], [13.42, 4.84, 4.17], [3.98, 8.34, 0.85], [9.79, 12.59, 8.18], [0.93, 10.8, 10.72], [1.22, 4.26, 8.16], [13.16, 7.09, 8.01], [11.36, 10.6, 10.97], [11.85, 1.68, 8.54], [6.51, 9.32, 12.07], [6.79, 6.94, 0.43], [5.12, 9.93, 4.53], [6.35, 12.98, 11.15], [4.42, 8.63, 11.15], [9.03, 4.19, 8.34], [7.84, 2.76, 5.17], [12.66, 9.92, 1.2], [1.4, 9.72, 8.68], [13.23, 4.71, 7.87], [8.88, 6.13, 13.92], [5.28, 1.93, 1.75], [9.99, 9.03, 2.3], [13.34, 9.55, 11.65], [10.34, 4.44, 2.36], [14.07, 4.56, 12.66], [12.14, 10.95, 5.24]]}}, "density": {"method": "The volume that VASP's r²SCAN+rVV10 gave after the learned potential's quench.", "known_error": "It was about 4% under the measured density in 32 chalcogenide glasses and films.", "g_per_cm3": 4.5}, "thermal_conductivity": {"method": "Calculated by the harmonic theory of Allen and Feldman, in r²SCAN+rVV10 without spin, by our plane-wave PAW DFT code. That relaxed the cell's atoms again at its volume, to 0.003 eV/Å, and found its force constants by perturbation theory, at 300 eV and Γ. They were interpolated to 4×4×4 wavevectors. The long-ranged forces of the Born charges are left out in this cell, where the filled and empty levels at that k-point, which may be a defect's, lie within 0.5 eV, and the levels there are smeared by 0.05 eV. A mode's diffusivity sums its couplings to the others by the heat flux, and we gave that sum's delta function a Gaussian's standard deviation of 0.4 meV, which is four spacings of the lower half of the modes. The modes have Bose–Einstein statistics, and the structure is frozen at every temperature. Anharmonicity, the long free paths of sound waves, any electrons' heat and a film's interfaces are left out.", "known_error": "It usually reads low, and it failed its check on changes. For about 35 chalcogenide glasses and films at room temperature, it gave a median of about 0.75 of the measured value, and 0.6 to 1.15 for eight in ten. Most bulk selenides read about 0.7, as did Ge₂Sb₂Te₅, the best-measured film, while one laboratory's films and two Te-rich glasses mostly read high. It followed the changes among bulk Ge–Ga–Se glasses, but among like tellurides it did worse than assuming none. Other temperatures are unchecked, and many such glasses soften or crystallise below 600 K.", "at_300_k_w_per_m_k": 0.161, "along_x_y_and_z_at_300_k_w_per_m_k": [0.189, 0.159, 0.136], "by_temperature_w_per_m_k": {"100 K": 0.144, "150 K": 0.154, "200 K": 0.158, "250 K": 0.16, "300 K": 0.161, "400 K": 0.162, "500 K": 0.163, "600 K": 0.163}}, "run_times": ["r²SCAN+rVV10 relaxation, perturbation theory and Allen–Feldman sums in our DFT code (100 atoms): 934 s on 16 vCPUs (AMD EPYC)."]}